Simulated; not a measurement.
{"formula": "Ca2Mg3Ag", "space_group": "P6_3/mmc", "property": "electric field gradients and quadrupole couplings", "method": {"name": "r²SCAN", "program": "dft", "known_error": "In our tests on 74 crystals, 83 quadrupole couplings of various elements lay typically 10% from the measured ones, and within 25% four times in five, though small ones can be far off."}, "notes": ["The gradients are for atoms at rest. Vzz is the tensor's principal value of largest size. A coupling is the size of eQVzz/h, for the isotope's tabulated quadrupole moment Q (Stone, IAEA, INDC(NDS)-0833, 2021)."], "caution": "Some of these results are doubtful; see the notes after them.", "structure": {"cell": {"a": 6.083, "c": 9.724}, "sites": [["Ca", "4f", "1/3", "2/3", 0.0588], ["Mg", "6h", 0.836, 0.672, 0.25], ["Ag", "2a", 0, 0, 0]], "relaxed_in": "r²SCAN", "starting_structure": "a calculated one from the Alexandria database"}, "values": {"sites": {"Ca": {"Vzz_1e21_V_per_m2": 0.15, "asymmetry": 0.0, "isotope": "43Ca", "quadrupole_coupling_size_MHz": 0.147, "highest_NQR_line_MHz": 0.032}, "Mg": {"Vzz_1e21_V_per_m2": -0.2, "asymmetry": 0.7, "Vzz_axis": "at right angles to c", "isotope": "25Mg", "quadrupole_coupling_size_MHz": 0.954, "highest_NQR_line_MHz": 0.265}, "Ag": {"Vzz_1e21_V_per_m2": null}}}, "ground_state": {"method": "r²SCAN", "program": "dft", "energy_above_hull_meV_per_atom": 20, "magnetic_order": "none"}, "notes_on_the_results": {"notes": ["In 10²¹ V/m², Vzz comes out as −1.83 (asymmetry 0.00) at Ag. That isn't given as a value, since it changes much with the k-points.", "At Mg, a coarser mesh of k-points changes the gradient by 19%.", "At Ca, a coarser mesh of k-points may change the gradient by up to a quarter, or by 0.04 × 10²¹ V/m² where it is small."]}, "run_times": {"this_property": ["r²SCAN single point with electric field gradients (12 atoms, 847 k-points): 8 s on 16 vCPUs (AMD EPYC).", "r²SCAN single point with electric field gradients (12 atoms, 320 k-points): 14 s on 4 vCPUs (AMD EPYC).", "Together these used 3.1 vCPU-minutes."]}}